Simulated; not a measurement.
{"formula": "RuGe", "space_group": "P2_13", "property": "relaxed structure and ground state", "method": {"name": "vdW-DF2", "program": "VASP 6.6.1", "in_general": "The crystal is relaxed with density functional theory in VASP, a plane-wave PAW code, using vdW-DF2, a nonlocal van der Waals functional, with spin. DFT starts from a learned potential's guess (PET-MAD or PET-OMat) where that lies near the starting structure, and from the starting structure too where the guess goes far. A few collinear magnetic orders are tried wherever a moment survives, and the relaxation keeps the starting symmetry unless such an order lowers it. All this is at 0 K, for perfectly ordered crystals, without zero-point energy, spin–orbit coupling or a Hubbard U. VASP gives the energies, forces and stresses, and our own optimiser moves the atoms and the cell, with the stress corrected for the finite cutoff."}, "structure": {"cell": {"a": 5.07}, "sites": [["Ru", "4a", 0.3809, 0.3809, 0.3809], ["Ge", "4a", 0.6675, 0.6675, 0.6675]], "relaxed_in": "vdW-DF2", "starting_structure": "a calculated one from the Materials Project", "before_relaxation": {"space_group": "P2_13", "cell": {"a": 4.857}, "sites": [["Ru", "4a", 0.3725, 0.3725, 0.3725], ["Ge", "4a", 0.664, 0.664, 0.664]]}}, "values": {"volume_Å3_per_atom": 16.29, "density_g_per_cm3": 8.85, "formation_energy_eV_per_atom": -0.018, "band_gap_eV": 0.06, "least_direct_gap_eV": 0.08, "magnetic_order": "none"}, "notes_on_the_results": {"notes": ["Relaxed RuGe: space group P2_13, 8 atoms in the primitive cell, 16.29 Å³ per atom, 8.85 g/cm³", "Neighbours: Ru has 7 Ge (1 at 2.52, 3 at 2.54 and 3 at 2.99 Å) and 6 Ru at 3.11 Å. Ge has 7 Ru (1 at 2.52, 3 at 2.54 and 3 at 2.99 Å). The shortest Ge–Ge distance is 3.16 Å.", "Formation energy: −0.018 eV per atom, from hcp Ru (space group P6_3/mmc) and Ge (space group Fd-3m).", "Magnetism: no moments. No lower state came from starting with parallel spins.", "Band gap (vdW-DF2): 0.06 eV, indirect, from a point near k = (0.26, 0.03, 0) to a point near k = (0.37, 0.05, 0). At their nearest, the two edges' k-points lie 0.14 Å⁻¹ apart. The least direct gap is 0.08 eV, at a point near k = (0.33, 0, 0). Here k is in the reciprocal axes of the conventional cell."]}, "run_times": {"this_calculation": ["VASP, vdW-DF2 single point, 4 runs (8 atoms): from 30 s (54 k-points, spin-polarised, light settings) to 72 s (250 k-points, spin-polarised, light settings) on 16 vCPUs, summing to 3.4 min.", "The learned potential PET-OMat, finite-difference Hessian to precondition DFT's relaxation, 2 runs (8 atoms): 9 to 10 s each on 4 vCPUs (AMD EPYC).", "VASP, vdW-DF2 relaxation, 2 runs (8 atoms): 82 s (5×5×5 k-mesh, 4 steps) and 2.0 min (250 k-points, 3 steps) on 16 vCPUs.", "VASP, vdW-DF2 single point with band energies (8 atoms, 432 k-points, bands at 114 k-points): 3.2 min on 16 vCPUs (AMD EPYC).", "Together these used 2.7 vCPU-hours."]}}